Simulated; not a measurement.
{"film": "amorphous In–Ga oxide (In:Ga = 1:2)", "defect": "one added H", "method": "Plane-wave PAW DFT in VASP 6.6.1, with the potentials In_d, Ga_d_GW, Zn, O and H, at 450 eV, in a periodic amorphous cell of about 72 metal atoms, made self-consistent at the one k-point (¼, ¼, ¼). Each run begins with a rough one in PBEsol, which in a charged cell gives a BRMIX warning, as it starts from neutral atoms. Every run is a single point at a structure that r²SCAN relaxed in our DFT code, in a cell that a learned potential had quenched. A defect's structure is a minimum from a search about one site. It needn't be the lowest there, nor its charge the stable one. The cell has one defect for about 100 O, and a uniform background cancels any charge. Its O are matched to the perfect film's by the least movement, which also names any vacant site, and a distance from the defect is from the nearest of that site and its H. r²SCAN and LAK are meta-GGAs, and HSE06 is a screened hybrid. A quadrupole coupling, as NMR sees it, is C_Q = eQV_zz/h, where V_zz is the largest principal value in size of the electric field gradient at the nucleus, with the atoms at rest and no spin. η is that tensor's asymmetry, from 0 to 1, and near 1 the sign of C_Q means little. Q is 2.85783 for ²H, −25.58 for ¹⁷O, 772 for ¹¹⁵In, 107 for ⁷¹Ga and 122 for ⁶⁷Zn, in mb (Pyykkö, Mol. Phys. 116, 1328, 2018), the last good to 8%. The cores are frozen, so their polarisation is left out. The atoms described are any H, any hydroxyl's O, the nearest metal to any H on metal and, where electrons are trapped, the nearby metal or pair of metals whose spheres gain most s electrons in r²SCAN. Beside an H, those must also match the metals that hold the electrons in our DFT code. If that leaves no O or no metal, the most changed one is added, which is that within 4 Å whose 1s level the defect moves most, up or down. In, Ga and Zn count as bonded to O within 2.65, 2.35 and 2.5 Å, and to H within 2.45, 2.2 and 2.25, and H to O within 1.3.", "film's_making": "The film is modelled by 8 cubic, periodic and stoichiometric cells of 180 atoms, with no surface and no hydrogen of their own. A learned potential cooled each from a melt, at 10 K/ps from 1,900 to 700 K, at no pressure. r²SCAN relaxed the cells to zero pressure, though a cube keeps a shear stress of about 1 GPa, and aged them: it put a vacancy (neutral, and +2) or a proton at each O, or a hydride beside each metal atom, relaxed, undid that and relaxed again, and kept any form that was over 0.04 eV lower with no O–O or metal–metal bond. A wider search can still find lower ones. A sputtered or ALD film isn't made so, and its structure may differ.", "known_errors": "Against PySCF's r²SCAN with all electrons in 11 small molecules, the gradients at In, Ga and Zn were on average 10 to 12% too small with the usual potentials, and 2 to 4% with semicore ones, which free the next s and p shells. With either they were about 4% too small at O, and 3% too large at H. In four cells of amorphous InGaZnO₄, semicore potentials raised In's by 10%, Ga's by 9% and Zn's by 4%. No value here is corrected for that. In five defects' cells with the usual potentials, a cutoff of 600 eV or four k-points moved an element's in r²SCAN by under 1% on average. No larger cell was tried, and no second code has repeated a film.", "lab_check": "Against seven measured couplings of Zn, Ga and O in crystalline oxides and hydroxides, r²SCAN's median miss was 20%, which misses our bar of 15%, LAK's 20% and HSE06's 18%. r²SCAN's were 20 to 26% too small at three Ga, 43% at the one Zn, and up to 17% too large at three O. With semicore potentials, which we tried afterwards, its median miss was 18%. We found none at In or H, or in a film.", "series": "Quadrupole couplings: added H atoms in amorphous In–Ga oxide (In:Ga = 1:2)", "cell": {"name": "cell 7, site 124", "atoms_with_no_defect": "In24 Ga48 O108", "side_Å": 13.11, "film's_density_g/cm³": 5.82}, "charge": "+1", "hydrogen_is": "a hydroxyl", "atoms_within_4_Å_of_the_defect_or_described_below,_by_their_numbers_in_this_cell,_xyz_in_Å": "H 180: 0.00 0.00 0.00; O 172: 0.40 -0.49 0.74; O 121: -0.10 1.74 -1.29; O 150: -1.57 -0.74 -1.44; Ga 30: 1.43 0.62 1.85; Ga 62: -0.83 -1.72 1.65; O 178: -2.47 -0.96 1.02; In 11: -0.65 0.39 -2.95; O 124: 2.50 -0.19 -1.91; O 88: 2.90 0.97 0.84; Ga 59: -1.12 -2.48 -1.75; Ga 32: -3.27 -0.26 -0.57; O 90: 0.91 2.29 2.33; O 98: -2.00 1.91 1.98; O 80: -0.89 -0.63 3.25; O 103: -1.10 -3.26 -0.04; Ga 34: 1.18 3.08 -1.49; O 81: 0.71 -2.95 2.00; In 9: -1.69 3.08 -1.12; O 179: -3.31 1.68 -0.52; O 110: 0.62 -2.97 -2.26; O 146: 1.85 -0.42 3.33; In 20: -2.81 0.15 2.77", "about_this_form": ["The film doesn't go back once this defect is undone, so its changes include a lasting rearrangement."], "nuclei": [{"nucleus": "²H of atom 180", "is": "a hydroxyl's H", "neighbours_(and_how_many_O_each_metal_has)": "nearest O at 0.976 and 2.17 Å; its O has Ga at 1.87 Å (4 O), Ga at 1.96 Å (6 O)", "C_Q_MHz": {"r²SCAN": 0.264, "LAK": 0.264, "HSE06": 0.265}, "η": {"r²SCAN": 0.06, "LAK": 0.06, "HSE06": 0.06}}, {"nucleus": "¹⁷O of atom 172", "is": "a hydroxyl's O", "neighbours_(and_how_many_O_each_metal_has)": "Ga at 1.87 Å (4 O), Ga at 1.96 Å (6 O); H at 0.976 Å", "from_the_defect_Å": 0.98, "in_the_perfect_film": "Ga at 1.87 Å (4 O), Ga at 1.95 Å (6 O), In at 2.14 Å (5 O)", "moved_from_there_Å": 0.48, "in_the_perfect_film_in_r²SCAN": {"C_Q_MHz": 5.66, "η": 0.17}, "C_Q_MHz": {"r²SCAN": 6.78, "LAK": 6.56, "HSE06": 6.95}, "η": {"r²SCAN": 0.7, "LAK": 0.79, "HSE06": 0.68}}, {"nucleus": "⁷¹Ga of atom 30", "is": "the most changed metal within 4 Å", "neighbours": "O at 1.81, 1.82, 1.85 and 1.87 Å; nearest metal Ga at 3.14 Å", "from_the_defect_Å": 2.42, "in_the_perfect_film": "O at 1.81, 1.87, 1.87 and 1.89 Å; nearest metal In at 2.95 Å", "moved_from_there_Å": 0.1, "in_the_perfect_film_in_r²SCAN": {"C_Q_MHz": 20.4, "η": 0.86}, "C_Q_MHz": {"r²SCAN": 9.5, "LAK": 9.6, "HSE06": 9.9}, "η": {"r²SCAN": 0.73, "LAK": 0.71, "HSE06": 0.73}}], "other_atoms_within_4_Å": {"columns": "the atom (and its neighbours), its distance from the defect in Å, C_Q in MHz in the perfect film in r²SCAN, the same here in r²SCAN, LAK and HSE06, and η here in r²SCAN", "rows": ["O 121 (In2Ga) 2.17 4.66 4.03 3.80 4.19 0.38", "O 150 (InGa2) 2.25 7.08 6.20 5.89 6.34 0.34", "Ga 62 (6 O) 2.52 11.6 12.3 12.4 12.4 0.48", "O 178 (InGa2) 2.84 5.51 5.50 5.13 5.72 0.62", "In 11 (5 O, was 6 O) 3.05 250 250 247 263 0.57", "O 124 (InGa2, was In2Ga2) 3.15 -2.31 4.43 4.19 4.56 0.43", "O 88 (InGa2) 3.17 5.94 5.35 4.94 5.59 0.35", "Ga 59 (4 O) 3.23 17.5 17.1 17.0 17.7 0.59", "Ga 32 (5 O) 3.33 15.8 16.8 17.1 17.3 0.57", "O 90 (Ga3) 3.39 4.74 4.66 4.25 4.88 0.79", "O 98 (In2Ga) 3.40 -4.23 -4.45 -4.23 -4.59 0.86", "O 80 (InGa2) 3.43 3.04 3.90 3.65 4.07 0.69", "O 103 (Ga4) 3.44 2.60 3.05 2.88 3.20 0.41", "Ga 34 (4 O) 3.62 -14.7 16.0 16.0 16.6 0.66", "O 81 (InGa2) 3.63 4.23 3.81 3.61 3.97 0.64", "In 9 (5 O) 3.69 -258 -206 -204 -218 0.84", "O 179 (In2Ga2) 3.75 -2.11 -2.11 -2.00 -2.21 0.75", "O 110 (Ga3) 3.78 4.40 4.21 4.02 4.35 0.58", "O 146 (InGa2) 3.83 4.61 5.26 4.95 5.40 0.33", "In 20 (6 O) 3.95 148 136 135 143 0.68"]}, "run_times": ["r²SCAN ground state, with core levels and field gradients, in VASP, 2 runs (180 to 181 atoms): 566 to 1,198 s each on 16 vCPUs (AMD EPYC, Intel Xeon).", "LAK ground state, with core levels and field gradients, in VASP (181 atoms): 1,202 s on 16 vCPUs (AMD EPYC).", "HSE06 ground state, with core levels and field gradients, in VASP (181 atoms): 3,678 s on 16 vCPUs (AMD EPYC)."]}